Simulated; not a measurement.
{"formula": "Sr7Ir4O15", "space_group": "P2_1", "property": "relaxed structure and formation energy", "method": {"name": "r²SCAN", "program": "our DFT code", "known_error": "On oxides and halides in our tests, it missed measured formation enthalpies by 0.07 eV per atom and volumes by 1% on average. Its competing phases and elements may have used any of our builds. Put on one zero, their energies agreed within 0.13 meV per atom in nine of ten, but about one magnetic run in fifty ended in another state."}, "notes": ["A learned potential took the relaxation's first steps, and DFT finished it. No distortion of lower symmetry was looked for, except any that an order of spins or orbitals brings, so the crystal may be unstable against one.", "The values with spin–orbit coupling rest on a further run, with no atom moved. All the others leave it out. In our tests on six compounds, our DFT code and VASP differed by 0.01 eV per atom on average in the coupling's effect on the formation energy.", "The hull is built from a list of measured and predicted phases of these elements, in the same method. Most of those were relaxed by a learned potential and then loosely by DFT, which in a few left the potential's cell as it was.", "In our tests the cohesive energies of 22 transition metals missed by 0.4 eV per atom on average, and a compound carries its elements' errors in proportion.", "A label such as Sr1 counts that element's sites, in the structure's order.", "The formation energy is relative to fcc Sr (ferromagnetic in r²SCAN, unlike the real metal; the moments lower that metal by about 8 meV per Sr atom), fcc Ir and O₂ molecules.", "Our list of phases has no other structure of this formula, so none was compared."], "caution": "Some of these results are doubtful; see the notes after them.", "structure": {"cell": {"a": 6.927, "b": 9.835, "c": 10.62, "beta": 91.98}, "sites": [["Sr", "2a", 0.0011, 0, 0.2476], ["Sr", "2a", 0.147, 0.649, 0.05], ["Sr", "2a", 0.1469, 0.8576, 0.5569], ["Sr", "2a", 0.3329, 0.9951, 0.9373], ["Sr", "2a", 0.3403, 0.5148, 0.4443], ["Sr", "2a", 0.4908, 0.816, 0.2811], ["Sr", "2a", 0.4935, 0.695, 0.7826], ["Ir", "2a", 0.0867, 0.3374, 0.1697], ["Ir", "2a", 0.089, 0.1662, 0.674], ["Ir", "2a", 0.2664, 0.181, 0.477], ["Ir", "2a", 0.2749, 0.3311, 0.9777], ["O", "2a", 0.0118, 0.8927, 0.0116], ["O", "2a", 0.0145, 0.6059, 0.5043], ["O", "2a", 0.0447, 0.0039, 0.7771], ["O", "2a", 0.1513, 0.7441, 0.7849], ["O", "2a", 0.1567, 0.7482, 0.2802], ["O", "2a", 0.1758, 0.343, 0.5911], ["O", "2a", 0.1984, 0.3113, 0.3404], ["O", "2a", 0.1923, 0.1627, 0.0909], ["O", "2a", 0.2321, 0.2114, 0.8336], ["O", "2a", 0.3462, 0.0286, 0.3678], ["O", "2a", 0.3417, 0.4402, 0.1381], ["O", "2a", 0.3465, 0.072, 0.6335], ["O", "2a", 0.347, 0.4849, 0.8697], ["O", "2a", 0.4539, 0.7649, 0.029], ["O", "2a", 0.4657, 0.7546, 0.5337]], "relaxed_in": "r²SCAN", "before_relaxation": {"source": "a guess, made by putting other elements into another crystal's structure, and relaxing or resizing it with learned potentials", "space_group": "P2_1", "cell": {"a": 6.942, "b": 9.876, "c": 10.581, "beta": 91.9}, "sites": [["Sr", "2a", 0.0007, 0, 0.2464], ["Sr", "2a", 0.1474, 0.6525, 0.0488], ["Sr", "2a", 0.1483, 0.8562, 0.5519], ["Sr", "2a", 0.3317, 0.9968, 0.9315], ["Sr", "2a", 0.3399, 0.5123, 0.4379], ["Sr", "2a", 0.4915, 0.8187, 0.281], ["Sr", "2a", 0.4948, 0.6933, 0.7816], ["Ir", "2a", 0.085, 0.3397, 0.1702], ["Ir", "2a", 0.0884, 0.1661, 0.6755], ["Ir", "2a", 0.2625, 0.1807, 0.4777], ["Ir", "2a", 0.2748, 0.3326, 0.9799], ["O", "2a", 0.0106, 0.8955, 0.0129], ["O", "2a", 0.0171, 0.6045, 0.5023], ["O", "2a", 0.0379, 0.0097, 0.7824], ["O", "2a", 0.1534, 0.7467, 0.7873], ["O", "2a", 0.1565, 0.7518, 0.2805], ["O", "2a", 0.1759, 0.3437, 0.5911], ["O", "2a", 0.1869, 0.3124, 0.3431], ["O", "2a", 0.1918, 0.1636, 0.0907], ["O", "2a", 0.2336, 0.2156, 0.8331], ["O", "2a", 0.3423, 0.0286, 0.3684], ["O", "2a", 0.3421, 0.4422, 0.1418], ["O", "2a", 0.3432, 0.0682, 0.6338], ["O", "2a", 0.3478, 0.4858, 0.8722], ["O", "2a", 0.4555, 0.7687, 0.0278], ["O", "2a", 0.4708, 0.7532, 0.5349]]}}, "values": {"formation_energy_eV_per_atom": -2.135, "energy_above_hull_meV_per_atom": 0, "cohesive_energy_eV_per_atom": 5.35, "band_gap_eV": 0.36, "gap_is_direct": false, "least_direct_gap_eV": 0.43, "density_g_per_cm3": 7.45, "volume_Å3_per_atom": 13.91, "magnetic_order": "none", "formation_energy_with_spin_orbit_eV_per_atom": -2.149, "band_gap_with_spin_orbit_eV": 0.41, "least_direct_gap_with_spin_orbit_eV": 0.43, "dimensions_of_bonding": 3, "is_polar": true, "nearest_neighbours_Å": {"Ir–O": 1.95, "Sr–O": 2.41}, "neighbours": {"Sr1": "8 O at 2.64 to 2.84 Å [SrO₈ cube; 1 more O at 3.36 Å]", "Sr2 and Sr3": "10 O at 2.43 to 3.13 Å", "Sr4": "9 O (6 at 2.48 to 2.59 and 3 at 2.97 to 3.19 Å) [1 more O at 3.32 Å]", "Sr5": "9 O at 2.41 to 3.33 Å and 2 Ir at 3.26 and 3.34 Å [1 more O at 3.50 Å]", "Sr6 and Sr7": "8 O at 2.41 to 2.79 Å", "Ir1, Ir2, Ir3 and Ir4": "6 O at 1.95 to 2.14 Å and 1 Ir at 2.46 to 2.47 Å [IrO₆ octahedron, angles 78 to 103°]", "O1, O2, O6 and O8": "2 Ir at 2.05 to 2.14 Å (72 to 73° apart) and 4 Sr at 2.53 to 2.84 Å", "O3 and O7": "2 Ir at 1.96 to 1.98 Å (147 to 157° apart) and 3 Sr at 2.47 to 2.86 Å", "O4, O10, O13, O14 and O15": "1 Ir at 1.96 to 2.00 Å and 5 Sr at 2.42 to 3.19 Å", "O5": "1 Ir at 1.96 Å and 5 Sr (3 at 2.41 to 2.72 and 2 at 3.13 Å)", "O9": "2 Ir at 1.95 and 1.98 Å (150° apart) and 3 Sr (1 at 2.48, 1 at 2.53 and 1 at 3.00 Å)", "O11": "2 Ir at 2.05 and 2.07 Å (73° apart) and 4 Sr (3 at 2.48 to 2.79 and 1 at 3.33 Å)", "O12": "2 Ir at 2.04 and 2.07 Å (74° apart) and 3 Sr (1 at 2.41, 1 at 2.63 and 1 at 2.79 Å)"}, "shortest_distances_of_other_pairs_Å": {"Sr–Ir": 3.24, "Sr–Sr": 3.57}, "lowest_mixture_of_other_formulas": [{"formula": "Sr3IrO6", "space_group": "P1", "share_of_atoms": 0.577, "formation_energy_eV_per_atom": -2.306, "structure_is_by_analogy": true}, {"formula": "Sr5Ir3O12", "space_group": "P-62m", "share_of_atoms": 0.385, "formation_energy_eV_per_atom": -2.079, "structure_is_by_analogy": true}, {"formula": "Ir", "share_of_atoms": 0.038}], "energy_above_that_mixture_meV_per_atom": -5}, "notes_on_the_results": {"notes": ["With a gap as narrow as this crystal's, r²SCAN can put the wrong valley lowest, as it does in Ge.", "Through its 8 to 10 O, each Sr shares faces with 2 to 6 Sr and 0 to 5 Ir, edges with 3 to 8 Sr and 0 to 4 Ir, and corners with 4 to 9 Sr and 1 to 4 Ir. Through its 6 O, each Ir shares faces with 4 to 6 Sr and 1 Ir, edges with 1 to 3 Sr, and corners with 4 to 5 Sr and 1 to 2 Ir (Ir–O–Ir 147 to 157°).", "The relaxed crystal is itself among the listed phases, one built by analogy with a form of Sr₇Mn₄O₁₅.", "No moments survive from a start with parallel spins.", "The band gap is indirect, from a point near k = (0.5, 0.42, 0) to the zone-boundary point k = (0.5, 0, 0). At their nearest, the two edges' k-points lie 0.27 Å⁻¹ apart. The least direct gap lies at a point near k = (0.48, 0.12, 0.01). Here k is in the reciprocal axes of the conventional cell.", "Spin–orbit coupling changes the gap by at most a third, and on average narrows the direct gaps by under a third of the least one, so the bands are taken not to be inverted by it. Its band edges weren't searched for again with spin–orbit coupling, so its gap with that may be too wide.", "In r²SCAN, a gap as narrow as this crystal's is often half the real one, or less."]}, "run_times": {"relaxation_and_ground_state": ["The learned potential PET-MAD, first guess at the structure, which DFT may not use (52 atoms): 12 s on 4 vCPUs (Intel Xeon).", "Our DFT code, r²SCAN single point, 6 runs (52 atoms): from 17 s (24 k-points, light settings) to 1.8 min (16 k-points, spin-polarised) on 16 vCPUs, summing to 5.0 min.", "Our DFT code, r²SCAN relaxation (52 atoms, 24 k-points, 7 steps): 49 s on 16 vCPUs (AMD EPYC).", "Our DFT code, r²SCAN single point with band energies, 3 runs (52 atoms, 36 k-points): from 94 s (bands at 51 k-points) to 2.0 min (bands at 24 k-points) on 16 vCPUs, summing to 5.3 min.", "Our DFT code, r²SCAN+SOC single point with band energies (52 atoms, 16 k-points, bands at 15 k-points): 2.7 min on 16 vCPUs (AMD EPYC).", "Together these used 3.7 vCPU-hours."]}}